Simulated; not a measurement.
{"formula": "PtAs2", "space_group": "Pa-3", "property": "relaxed structure and ground state", "method": {"name": "r²SCAN", "program": "VASP 6.6.1", "in_general": "The crystal is relaxed with density functional theory in VASP, a plane-wave PAW code, using r²SCAN, a meta-GGA functional, with spin. DFT starts from a learned potential's guess (PET-MAD or PET-OMat) where that lies near the starting structure, and from the starting structure too where the guess goes far. A few collinear magnetic orders are tried wherever a moment survives, and the relaxation keeps the starting symmetry unless such an order lowers it. All this is at 0 K, for perfectly ordered crystals, without zero-point energy, spin–orbit coupling, a Hubbard U or long-range dispersion forces. VASP gives the energies, forces and stresses, and our own optimiser moves the atoms and the cell, with the stress corrected for the finite cutoff."}, "values": {"volume_Å3_per_atom": 18.08, "density_g_per_cm3": 10.56, "formation_energy_eV_per_atom": -0.595, "cohesive_energy_eV_per_atom": 4.38, "band_gap_eV": 0.33, "least_direct_gap_eV": 1.09, "magnetic_order": "none"}, "structure": {"cell": {"a": 6.009}, "sites": [["Pt", "4a", 0, 0, 0], ["As", "8c", 0.3839, 0.3839, 0.3839]], "relaxed_in": "r²SCAN", "starting_structure": "a measured one from the Crystallography Open Database", "before_relaxation": {"space_group": "Pa-3", "cell": {"a": 5.967}, "sites": [["Pt", "4a", 0, 0, 0], ["As", "8c", 0.383, 0.383, 0.383]]}}, "measured": ["Measured at an unlisted temperature: a = 5.967 Å (Stassen and Heyding, Canadian Journal of Chemistry, 1968; COD 9012408). The relaxed volume is 2.1% larger. In the measured cell, the relaxed fractional coordinates put every atom within 0.01 Å of its measured place."], "notes_on_the_results": {"notes": ["Relaxed PtAs₂: space group Pa-3, 12 atoms in the primitive cell, 18.08 Å³ per atom, 10.56 g/cm³", "Neighbours: Pt has 6 As at 2.51 Å [PtAs₆ octahedron, angles 86 to 94°]. As has 1 As at 2.42 Å and 3 Pt at 2.51 Å.", "Formation energy: −0.595 eV per atom, from fcc Pt (space group Fm-3m) and black As (space group Cmce, not its usual form).", "Magnetism: no moments survive from a start with parallel spins.", "Band gap (r²SCAN): 0.33 eV, indirect, from a point near k = (0.37, 0.37, 0) to R. The least direct gap is 1.09 eV, at R. Here k is in the reciprocal axes of the conventional cell."]}, "run_times": {"this_calculation": ["VASP, r²SCAN single point, 3 runs (12 atoms): from 2.4 min (3×3×3 k-mesh, spin-polarised, light settings) to 4.3 min (128 k-points) on 4 vCPUs (AMD EPYC), summing to 9.8 min.", "The learned potential PET-OMat, finite-difference Hessian to precondition DFT's relaxation (12 atoms): 8 s on 4 vCPUs (AMD EPYC).", "VASP, r²SCAN relaxation (12 atoms, 54 k-points, 2 steps): 2.7 min on 16 vCPUs (AMD EPYC).", "VASP, r²SCAN single point with band energies (12 atoms, 5×5×5 k-mesh, bands at 122 k-points): 5.7 min on 16 vCPUs (AMD EPYC).", "Together these used 2.9 vCPU-hours."]}}